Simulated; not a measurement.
{"formula": "Cu5Zn", "space_group": "C2/m", "property": "relaxed structure and formation energy", "method": {"name": "r²SCAN", "program": "dft", "known_error": "On alloys and other crystals with few anions or none in our tests, it missed measured formation enthalpies by 0.05 eV per atom and volumes by 1.5% on average. Its competing phases and elements may have used any of our builds. Put on one zero, their energies agreed within 0.13 meV per atom in nine of ten, but about one magnetic run in fifty ended in another state."}, "notes": ["A learned potential took the relaxation's first steps, and DFT finished it. No distortion of lower symmetry was looked for, except any that an order of spins or orbitals brings, so the crystal may be unstable against one.", "The hull is built from a list of measured and predicted phases of these elements, in the same method. Most of those were relaxed by a learned potential and then loosely by DFT, which in a few left the potential's cell as it was.", "In our tests the cohesive energies of 22 transition metals missed by 0.4 eV per atom on average, and a compound carries its elements' errors in proportion.", "The states at the Fermi level are averaged over about 0.1 eV.", "A label such as Cu1 counts that element's sites, in the structure's order.", "The formation energy is relative to fcc Cu and hcp Zn."], "values": {"formation_energy_eV_per_atom": -0.038, "energy_above_hull_meV_per_atom": 12, "cohesive_energy_eV_per_atom": 3.53, "band_gap_eV": 0.0, "states_at_fermi_level_per_eV_per_atom": 0.27, "unenhanced_sommerfeld_coefficient_mJ_per_K2_per_mol_of_atoms": 0.63, "density_g_per_cm3": 9.01, "volume_Å3_per_atom": 11.76, "magnetic_order": "none", "dimensions_of_bonding": 3, "is_polar": false, "nearest_neighbours_Å": {"Cu–Cu": 2.52, "Cu–Zn": 2.56}, "neighbours": {"Cu1": "10 Cu (8 at 2.55 and 2 at 2.58 Å) and 2 Zn at 2.56 Å [cuboctahedron]", "Cu2": "10 Cu at 2.52 to 2.58 Å and 2 Zn at 2.56 Å [cuboctahedron]", "Cu3": "10 Cu at 2.53 to 2.58 Å and 2 Zn at 2.56 Å [cuboctahedron]", "Zn": "10 Cu at 2.56 Å and 2 Zn at 2.58 Å [cuboctahedron]"}, "lowest_mixture_of_other_formulas": [{"formula": "Cu3Zn", "space_group": "Pm-3m", "share_of_atoms": 0.667, "formation_energy_eV_per_atom": -0.076, "structure_is_by_analogy": true}, {"formula": "Cu", "share_of_atoms": 0.333}], "energy_above_that_mixture_meV_per_atom": 12}, "structure": {"cell": {"a": 10.996, "b": 2.577, "c": 5.122, "beta": 103.41}, "sites": [["Cu", "2a", 0, 0, 0], ["Cu", "4i", 0.3325, 0, 0.1641], ["Cu", "4i", 0.3318, 0, 0.6681], ["Zn", "2c", 0, 0, 0.5]], "relaxed_in": "r²SCAN", "before_relaxation": {"source": "a calculated one from the Alexandria database", "space_group": "P-1", "cell": {"a": 2.597, "b": 5.224, "c": 5.731, "alpha": 103.08, "beta": 102.86, "gamma": 91.28}, "sites": [["Cu", "1a", 0, 0, 0], ["Cu", "2i", 0.3322, 0.1635, 0.6656], ["Cu", "2i", 0.3318, 0.6689, 0.6629], ["Zn", "1c", 0, 0.5, 0]]}}, "notes_on_the_results": {"notes": ["The crystal's relaxation began in space group P-1 with 6 atoms in the primitive cell, and ended within 0.03 Å of the higher symmetry of space group C2/m.", "Another structure of this formula, one from Alexandria in space group C2/m too but with its atoms arranged differently, lies 11 meV per atom below the crystal. That structure has a formation energy of −0.049 eV per atom and 11.8 Å³ per atom, and is listed with 6 atoms in its primitive cell. On its own mesh of k-points, that structure's gap is zero in r²SCAN.", "No lower state came from starting with parallel spins."]}, "run_times": {"relaxation_and_ground_state": ["The learned potential PET-MAD, first guess at the structure, which DFT may not use (6 atoms): 10 s on 4 vCPUs (AMD EPYC).", "r²SCAN single point, 2 runs (6 atoms): 17 s (144 k-points, spin-polarised) and 21 s (480 k-points, light settings) on 4 vCPUs (Intel Xeon).", "r²SCAN single point, 2 runs (6 atoms, 480 k-points, spin-polarised, light settings): 10 to 14 s each on 16 vCPUs (Intel Xeon).", "r²SCAN relaxation, 2 runs (6 atoms): 23 s (576 k-points, 9 steps) and 34 s (1,280 k-points, 6 steps) on 16 vCPUs (Intel Xeon).", "r²SCAN single point with band energies (6 atoms, 660 k-points, bands at 1,504 k-points): 25 s on 16 vCPUs (Intel Xeon).", "Together these used 31 vCPU-minutes."]}}